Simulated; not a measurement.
{"series": "Capture at the levels of C_O–In_Hf in monoclinic HfO₂", "what_changes": "the charge", "about": "These values are gathered from the members' own records, and the series may have further members that aren't given here. A pair of members is compared in the methods that have both. The methods disagree on it if two put it in opposite orders, each by more than any stated margin, and it's otherwise too close to tell if one is within that margin. Signs are counted likewise. A percentage is null where the mean size is within the margin. Agreement between methods doesn't show that they're right.", "quantities": [{"quantity": "the level above the valence band, in eV", "methods_and_checks": ["DFT, in supercells of 120 to 224 sites, with the screened hybrid HSE06, r²SCAN with 1/ε∞ of exact exchange (DD-r²SCAN), the middle-range hybrid HISS and plain r²SCAN. Each has its own band edges and its own curves, along the line between the two charges' minima. A small v is a vacancy. HSE06's levels passed their lab check, missing 55 measured ones, mostly in Si, Ge and GaN, by 0.13 eV on average (10% of the gap), while HISS's and r²SCAN's failed it. HSE06's differences within a host missed by 0.14 eV, nearly their own mean size, its only three in oxides were about 0.4 eV too shallow, and no gate oxide or silicon nitride was checked."], "members": [{"member": "(+1/0)", "note": "It lies on site 2 of O's 2 kinds (3 Hf at a mean 2.08 Å in the crystal). +1 is never the stable charge. Its own record has further notes. In C_O–In_Hf(+1), C has left its site. In C_O–In_Hf(0), C has left its site.", "HSE06": 3.1, "DD-r²SCAN": 3.43, "HISS": 3.66, "r²SCAN": 2.22}, {"member": "(-2/-3)", "note": "It lies on site 1 of O's 2 kinds (4 Hf at a mean 2.20 Å in the crystal). -2 is never the stable charge. Its own record has further notes.", "HSE06": 3.28, "DD-r²SCAN": 3.82, "HISS": 4.0, "r²SCAN": 2.54}], "agreement": {"margin": 0.03, "all methods": {"on_each_member's_sign": {"disagree": 0}, "on_each_pair's_order": {"disagree": 0}}, "DD-r²SCAN against HSE06": {"on_each_member's_sign": {"disagree": 0}, "on_each_pair's_order": {"disagree": 0}, "mean_difference": 0.435, "mean_absolute_difference_as_percent_of_the_mean_size": 13.6, "mean_absolute_difference_in_changes_between_members_as_percent_of_their_mean_size": 116.7}, "HISS against HSE06": {"on_each_member's_sign": {"disagree": 0}, "on_each_pair's_order": {"disagree": 0}, "mean_difference": 0.64, "mean_absolute_difference_as_percent_of_the_mean_size": 20.1, "mean_absolute_difference_in_changes_between_members_as_percent_of_their_mean_size": 88.9}, "r²SCAN against HSE06": {"on_each_member's_sign": {"disagree": 0}, "on_each_pair's_order": {"disagree": 0}, "mean_difference": -0.81, "mean_absolute_difference_as_percent_of_the_mean_size": 25.4, "mean_absolute_difference_in_changes_between_members_as_percent_of_their_mean_size": 77.8}}}, {"quantity": "the mean of the two charges' relaxation energies, in eV", "methods_and_checks": ["DFT, in supercells of 120 to 224 sites, with the screened hybrid HSE06, r²SCAN with 1/ε∞ of exact exchange (DD-r²SCAN), the middle-range hybrid HISS and plain r²SCAN. Each has its own band edges and its own curves, along the line between the two charges' minima. A small v is a vacancy. These missed their lab check: 20 in HSE06, mostly in GaN, were too large by 0.17 eV on average (53% of their mean), as an offset and not a factor, though changes within a host were good to 28%."], "members": [{"member": "(+1/0)", "note": "It lies on site 2 of O's 2 kinds (3 Hf at a mean 2.08 Å in the crystal). +1 is never the stable charge. Its own record has further notes. In C_O–In_Hf(+1), C has left its site. In C_O–In_Hf(0), C has left its site.", "HSE06": 1.3, "DD-r²SCAN": 1.35, "HISS": 1.37, "r²SCAN": 1.25}, {"member": "(-2/-3)", "note": "It lies on site 1 of O's 2 kinds (4 Hf at a mean 2.20 Å in the crystal). -2 is never the stable charge. Its own record has further notes.", "HSE06": 0.98, "DD-r²SCAN": 1.01, "HISS": 1.05, "r²SCAN": 0.91}], "agreement": {"margin": 0.03, "all methods": {"on_each_member's_sign": {"disagree": 0}, "on_each_pair's_order": {"disagree": 0}}, "DD-r²SCAN against HSE06": {"on_each_member's_sign": {"disagree": 0}, "on_each_pair's_order": {"disagree": 0}, "mean_difference": 0.04, "mean_absolute_difference_as_percent_of_the_mean_size": 3.5, "mean_absolute_difference_in_changes_between_members_as_percent_of_their_mean_size": 6.3}, "HISS against HSE06": {"on_each_member's_sign": {"disagree": 0}, "on_each_pair's_order": {"disagree": 0}, "mean_difference": 0.07, "mean_absolute_difference_as_percent_of_the_mean_size": 6.1, "mean_absolute_difference_in_changes_between_members_as_percent_of_their_mean_size": 0.0}, "r²SCAN against HSE06": {"on_each_member's_sign": {"disagree": 0}, "on_each_pair's_order": {"disagree": 0}, "mean_difference": -0.06, "mean_absolute_difference_as_percent_of_the_mean_size": 5.3, "mean_absolute_difference_in_changes_between_members_as_percent_of_their_mean_size": 6.2}}}, {"quantity": "the classical barrier to capturing an electron, in eV, where the level is in the gap and the curves give one under 2.5", "methods_and_checks": ["DFT, in supercells of 120 to 224 sites, with the screened hybrid HSE06, r²SCAN with 1/ε∞ of exact exchange (DD-r²SCAN), the middle-range hybrid HISS and plain r²SCAN. Each has its own band edges and its own curves, along the line between the two charges' minima. A small v is a vacancy. These missed their lab check: half of 16 in HSE06 were 0.12 to 2.3 eV where the measured activation energy is under 0.09, so a high one doesn't show that the real capture is slow."], "members": [{"member": "(+1/0)", "note": "It lies on site 2 of O's 2 kinds (3 Hf at a mean 2.08 Å in the crystal). +1 is never the stable charge. Its own record has further notes. In C_O–In_Hf(+1), C has left its site. In C_O–In_Hf(0), C has left its site."}, {"member": "(-2/-3)", "note": "It lies on site 1 of O's 2 kinds (4 Hf at a mean 2.20 Å in the crystal). -2 is never the stable charge. Its own record has further notes."}]}, {"quantity": "the classical barrier to capturing a hole, in eV, where the level is in the gap and the curves give one under 2.5", "methods_and_checks": ["DFT, in supercells of 120 to 224 sites, with the screened hybrid HSE06, r²SCAN with 1/ε∞ of exact exchange (DD-r²SCAN), the middle-range hybrid HISS and plain r²SCAN. Each has its own band edges and its own curves, along the line between the two charges' minima. A small v is a vacancy. These missed their lab check: half of 16 in HSE06 were 0.12 to 2.3 eV where the measured activation energy is under 0.09, so a high one doesn't show that the real capture is slow."], "members": [{"member": "(+1/0)", "note": "It lies on site 2 of O's 2 kinds (3 Hf at a mean 2.08 Å in the crystal). +1 is never the stable charge. Its own record has further notes. In C_O–In_Hf(+1), C has left its site. In C_O–In_Hf(0), C has left its site."}, {"member": "(-2/-3)", "note": "It lies on site 1 of O's 2 kinds (4 Hf at a mean 2.20 Å in the crystal). -2 is never the stable charge. Its own record has further notes. HSE06's, DD-r²SCAN's, HISS's and r²SCAN's rest on an extended curve."}]}]}